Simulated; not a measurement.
{"formula": "BaCaWF7", "space_group": "P2_1/c", "property": "magnetic ground state among collinear orders", "method": {"name": "r²SCAN+U (U = 3 eV on W)", "program": "dft", "known_error": "On oxides and halides with a U in our tests, it told rightly whether a magnet has a net moment or is an antiferromagnet in 158 of 184, missed measured ordered moments by 0.3 μB on average, and gave an order to 10 of 11 that really have none. Its competing phases and elements may have used any of our builds. Put on one zero, their energies agreed within 0.13 meV per atom in nine of ten, but about one magnetic run in fifty ended in another state."}, "notes": ["The moments are spins alone, and a site's is that within a sphere whose radius is about 0.4 of its atom's shortest bond. That holds only a third to three quarters of a 4d or 5d ion's spin.", "A label such as F1 counts that element's sites, in the structure's order.", "The values with spin–orbit coupling rest on a further run, with no atom moved and the spins started along c. All the others leave it out.", "The gap in r²SCAN+U may be too narrow, but a U on Mo or W can also open a gap in a crystal that is really a metal.", "The magnetic orders were compared without spin–orbit coupling, which is strong on W, and can change which is lowest."], "caution": "Some of these results are doubtful; see the notes after them.", "values": {"magnetic_order": "antiferromagnetic", "kind_of_order_is_decided_in_this_method": false, "net_moment_μB_per_formula_unit": 0.0, "site_moments_μB": {"W": [1.49, -1.49], "F1": [0.03, -0.03], "F3": [0.03, -0.03], "F4": [0.03, -0.03], "F5": [0.03, -0.03], "F6": [0.04, -0.04], "F7": [0.04, -0.04]}, "with_spin_orbit": {"sizes_of_spin_moments_μB": {"W": 1.46}}, "without_it_on_the_same_k_points": {"sizes_of_spin_moments_μB": {"W": 1.49}}, "list_of_orders": [{"order": "the ground state's order (spins opposed in all of the W–W pairs at 5.26 Å, none at 5.69 Å and none at 5.75 Å)", "energy_meV_per_magnetic_atom": -0.1}, {"order": "spins opposed in all of the W–W pairs at 5.26 Å, all at 5.69 Å and all at 5.75 Å", "energy_meV_per_magnetic_atom": -0.1}, {"order": "spins opposed in all of the W–W pairs at 5.26 Å, all at 5.69 Å and none at 5.75 Å", "energy_meV_per_magnetic_atom": -0.1}, {"order": "spins opposed in all of the W–W pairs at 5.26 Å, none at 5.69 Å and all at 5.75 Å", "energy_meV_per_magnetic_atom": -0.1}, {"order": "parallel spins", "energy_meV_per_magnetic_atom": 0}]}, "structure": {"cell": {"a": 5.749, "b": 10.933, "c": 9.673, "beta": 90.62}, "sites": [["Ba", "4e", 0.2273, 0.151, 0.4769], ["Ca", "4e", 0.1946, 0.572, 0.3581], ["W", "4e", 0.3049, 0.656, 0.7035], ["F", "4e", 0.0035, 0.7438, 0.7747], ["F", "4e", 0.0851, 0.5183, 0.1465], ["F", "4e", 0.1595, 0.5073, 0.6005], ["F", "4e", 0.2034, 0.7346, 0.5185], ["F", "4e", 0.3869, 0.1055, 0.8891], ["F", "4e", 0.4184, 0.5588, 0.8746], ["F", "4e", 0.4873, 0.6931, 0.279]], "relaxed_in": "r²SCAN+U (U = 3 eV on W)", "starting_structure": "a calculated one from the Alexandria database"}, "ground_state": {"method": "r²SCAN+U", "program": "dft", "energy_above_hull_meV_per_atom": 67}, "notes_on_the_results": {"notes": ["By their coarse meshes of k-points, the list's energies can be several meV off.", "The lowest orders that were compared lie within 1 meV per magnetic atom of each other, so in this method the crystal would order only below about 10 K, if at all, unless other pairs of spins couple more strongly.", "The lowest calculated mixture of competing phases rests on the fitted energy of W, with which that metal's compounds are usually off by 0.1 eV for each of its atoms, and seldom by over 0.3. Alloys and other metal-rich compounds of W are left out in r²SCAN+U, and one of them might lower the mixture.", "The magnetic order is undecided, since the lowest states are too close to rank with confidence. One of them has a net moment of 1.5 μB per formula unit, and the values are for another. Spins are opposed in all of the W–W pairs at 5.26 Å and in none at 5.69 Å. The spins form alternating (101) layers, 2.5 Å apart.", "This is the lowest state found from 14 collinear starts. The list's distances and energies, per W, are from rougher runs with fewer k-points, on the structure relaxed from parallel spins. With the full k-points, and relaxed only where that promised a gain, this state lies 0.2 meV per W below parallel spins. Relaxing this order promised next to no gain, so its structure is the one to which the parallel start relaxed. The gap depends on the order: in r²SCAN+U and on the same k-points, another state, with a net moment of 1.5 μB per formula unit, has a gap that is 0.13 eV narrower. In the rougher runs, an opposed order at −0.1 meV per W has a gap in r²SCAN+U that is 0.23 eV wider than parallel spins'. The list leaves out further states, from −0.1 up.", "The ground state's band edges weren't searched for again with spin–orbit coupling, so its gap with that may be too wide."]}}